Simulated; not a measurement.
{"formula": "NaInSnS4", "space_group": "I-4", "property": "point defect", "of": {"defect": "Al on Sn's site"}, "method": {"name": "r²SCAN+rVV10 supercell at one k-point, searched from several starting structures in PBEsol, corrected for its size, and set against HSE06's band edges", "program": "VASP 6.6.1, with our DFT code for the band edges and the permittivity, and pydefect 0.10.1 for the correction", "known_error": "Twenty-four acceptors' levels were 0.26 eV from measured ones on average, and mostly too deep; formation energies were 0.5 eV off for Schottky and Frenkel pairs, nearly all in halides, and a like calculation of neutral oxygen vacancies was 0.8 eV off."}, "notes": ["Charges from +3 to −1 were calculated, in a supercell of 56 atoms whose images lie 12.8 Å apart. There, at one mean-value k-point, away from Γ, VASP relaxed 17 defect structures with PBEsol, and then, with r²SCAN+rVV10, the best at each charge that the defect held. A relaxation stops, often at its first step in the second functional, once it is predicted to gain under 4 meV more in the first or 8 meV in the second, and that gain is counted. One that runs out of steps may have up to 50 meV left. The size correction (after Kumagai and Oba) uses a static permittivity of 7.5 to 9.8 by axis.", "This Al has no valence electron left to give once the defect's charge is −1, so at +1 the further holes are on the host's atoms. Only the nearest neighbours are listed, so longer bonds may be left out.", "The remaining notes are on the crystal's structure and ground state.", "The gap in r²SCAN+rVV10 is typically 20 to 30% too narrow, by our tests."], "caution": "Some of these results are doubtful; see the notes after them.", "structure": {"cell": {"a": 6.399, "c": 8.996}, "sites": [["Na", "2a", 0, 0, 0], ["In", "2c", 0, 0.5, 0.25], ["Sn", "2b", 0, 0, 0.5], ["S", "8g", 0.2242, 0.2227, 0.3563]], "relaxed_in": "r²SCAN+rVV10", "starting_structure": "a calculated one from the Alexandria database"}, "values": {"stable_charges": null, "transition_levels": null, "formation_energy_with_fermi_level_at_valence_band_top_eV": null, "formation_energy_with_fermi_level_in_mid_gap_eV": null}, "ground_state": {"method": "r²SCAN+rVV10", "program": "our DFT code", "energy_above_hull_meV_per_atom": 81, "magnetic_order": "none"}, "notes_on_the_results": {"notes": ["The band edges are HSE06's, by our DFT code, 3.2 eV apart. Aligned by the mean electrostatic potential, HSE06's valence-band top lies 0.39 eV below r²SCAN+rVV10's, and its conduction-band bottom 0.19 eV above r²SCAN+rVV10's, whose gap is 2.60 eV with the supercell's settings. These values leave out spin–orbit coupling, which hardly changes the ground state's gap. Unless it is said below, a deep level stays put while those edges move, so its depth changes by that edge's shift.", "The defect's levels aren't settled, since at a charge of +3 the whole cell rearranged. Started from the same rearrangement, the perfect supercell gains nothing that matters in PBEsol, so the rearrangement is the defect's own, and reaches too far for this cell.", "The study goes on without counting those runs of the defect, so none of the numbers below is settled. That leaves no calculated state at a charge of +3, though one there may be stable. It may lie far lower, so any formation energy below may be far too high, and any charge beyond those that were calculated is a guess. As the Fermi level rises through the gap, the defect's charge goes from +2 to +1, then 0, then −1. (+2/+1) lies 0.29 eV above the valence-band top and 2.89 eV below the conduction-band bottom. (+1/0) isn't settled: it comes out 0.75 eV above the valence-band top and 2.42 eV below the conduction-band bottom, but would move towards the trapped hole's level by as much as that one is too deep. The crossing (+1/−1) doesn't depend on that, and lies 0.86 eV above the valence-band top. (0/−1) lies 0.97 eV above the valence-band top and 2.20 eV below the conduction-band bottom: its hole traps itself on a single S (one with 1 Al, 1 In and 2 Na neighbours). That comes from the closed shell's own orbital, counted from the band edge, which avoids the self-interaction that spreads such a carrier. This level moves with that edge, so HSE06's shift is no part of its depth. A missing state could only deepen the acceptor level.", "At a charge of −1, it has 4 S at 2.25 Å, where Sn had 4 S at 2.40 Å. At a charge of +1, it has 4 S at 2.18 to 2.40 Å, where Sn had 4 S at 2.40 Å, and one S atom has moved 1.3 Å off its site, and two S have formed a bond of 2.12 Å. At a charge of +2, with one unpaired electron and 87% of the atoms' spin on three S, it has 4 S at 2.17 to 2.37 Å, where Sn had 4 S at 2.40 Å, and lies 0.5 Å off the site, and one S atom has moved 1.6 Å off its site, and two S have formed a bond of 2.05 Å. At a charge of 0 the defect has the trapped hole. 69% of its orbital is on one S, with 10% on another S nearby. The first S's bond to Al, of 2.25 Å, lengthens by 0.07 Å, its bond to In, of 2.44 Å, lengthens by 0.11 Å, and its 2 bonds to Na, of 2.80 to 3.17 Å, lengthen by between 0.12 and 1.14 Å. The S moves 0.67 Å relative to those neighbours.", "Formation energy, not settled: 0.22 eV with the Fermi level in mid-gap (−0.20 eV at the valence-band top and −1.37 eV at the conduction-band bottom), under the conditions of growth that favour the defect most, with chemical potentials, counted from the elements at 0 K, of −3.15 eV for Al and −1.56 eV for Sn, in equilibrium with elemental S, solid SnS₂ from the Materials Project and solid Al₂S₃ from the Materials Project. Where the energy is below zero, the defect would form until it had moved the Fermi level. These energies put the crystal 79 meV per atom above its competing phases of other formulas, so it is taken as level with them, which narrows the chemical potentials' range or fixes them.", "At a charge of 0 the defect can capture an electron from the conduction-band bottom, which frees 2.20 eV. Its luminescence isn't settled, since its levels aren't, so these numbers are only for information. The atoms then move, by 9.3 amu^½ Å in mass-weighted distance, and give 0.83 eV to phonons, so the emission peaks at 1.38 eV. Of that relaxation, 0.20 eV is the correction for the cell's size, mostly for the ions' polarisation beyond it. The motion and its forces are only those within the cell. By the forces that set off that motion, the phonons' mean energy is 26 meV, and so the Huang–Rhys factor is 32. That makes the band 0.34 eV wide at half its height in the cold, and 0.51 eV at 300 K. The two states' parabolas cross 0.58 eV up, which is the classical barrier to capture without light. Any error in HSE06's gap passes into these energies.", "At a charge of +3 at least one starting structure didn't settle, or rearranged the whole cell, and is left out. That near the valence-band top, and at so high a charge, (+2/+1) may not lie in the gap at all, given the error of the correction for the cell's size.", "These further numbers aren't settled. A state at a charge of +3 isn't counted, since the whole cell rearranged. If it is counted, then by r²SCAN+rVV10's own states, at +3, +2, +1, 0 and −1, without the trapped one, (+3/+1) lies 0.42 eV above the valence-band top.", "The remaining notes are on the crystal's structure and ground state.", "The crystal lies 81 meV per atom above another structure of this formula, one from our own calculations in space group P2/m."]}, "run_times": {"this_property": ["Our DFT code, r²SCAN single point, 2 runs (7 atoms): 8 s (4×4×4 k-mesh) and 12 s (192 k-points) on 4 vCPUs (Intel Xeon).", "Our DFT code, r²SCAN single point with band energies, 3 runs (7 atoms): from 6 s (4×4×4 k-mesh, bands at 3 k-points) to 17 s (4×4×4 k-mesh, bands at 75 k-points) on 4 vCPUs (Intel Xeon), summing to 31 s.", "Our DFT code, HSE06 single point with band energies (7 atoms, 4×4×4 k-mesh, bands at 2 k-points): 33 s on 16 vCPUs (Intel Xeon).", "Our DFT code, r²SCAN DFPT Γ-point phonons, permittivity and Born charges with their ground state (7 atoms, 75 k-points, further k-points of its own for the field's response): 21 s on 16 vCPUs (Intel Xeon).", "pydefect, finite-size charge corrections, 27 runs: 2 to 3 s each on 4 vCPUs, summing to 63 s.", "Its runs, timed or not, include those on the perfect crystal, and any on an element, but not those behind its hull of competing phases."]}}